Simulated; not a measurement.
{"series": "The Al–Y system: Hall coefficients", "what_changes": "the structure, and the share of Y where the formulas differ", "about": "These values are gathered from the members' own records, and the series may have further members that aren't given here. A pair of members is compared in the methods that have both. The methods disagree on it if two put it in opposite orders, each by more than any stated margin, and it's otherwise too close to tell if one is within that margin. Signs are counted likewise. A percentage is null where the mean size is within the margin. Agreement between methods doesn't show that they're right.", "quantities": [{"quantity": "the mean weak-field Hall coefficient at 295 K, for equal mean free paths, in 1e-10 m³/C", "methods_and_checks": ["Plane-wave PAW DFT, on perfect crystals at zero pressure, some of which may really be disordered, or stable only at another pressure or temperature. The main method is r²SCAN. Every method takes the main one's 0 K lattice. The transport is semiclassical, and the scattering isn't calculated: all states are assumed to have equal paths. The mean is a third of the Hall tensor's trace, and is negative for electrons. Our Hall coefficients missed their lab check, which was fixed beforehand for equal paths. In 15 nonmagnetic compounds at room temperature, two of them silicides and none an aluminide, the main method's differed from the measured ones by a median 59%, with one sign wrong, and 5 of 14 elements' signs were wrong too. For equal times the compounds' differed by 57%, with no sign wrong. With the phonons' own scattering they differed by 39%, with no sign wrong, in the 14 that gave a value. Most of the measurements are of films or were read off figures, and three doubtful ones were left out. Other studies of three of our worst misses, which we looked for only afterwards, differ from those used by up to tenfold and lie nearer to ours, so these figures may overstate our errors up to twofold."], "members": [{"member": "Al3Y (P6_3/mmc)", "note": "In r²SCAN its ρλ differs 2.4-fold between directions, so a polycrystal's Hall coefficient can lie far from this mean.", "r²SCAN": 1.7, "PBEsol": 1.51, "LAK": 1.9, "HSE06": 1.39, "r²SCAN with spin–orbit coupling": 1.72}, {"member": "YAl3 (R-3m)", "note": "In HSE06 the program warned of a possible lower state, with a gap or unpaired spins, though true metals can get that warning too. None was searched for. The mean Hall coefficient's sign depends on the scattering: r²SCAN's for equal paths is the opposite of that for equal times, and so may be wrong. In r²SCAN its bands' parts of the mean Hall coefficient for equal paths nearly cancel, so unequal scattering could change even its sign.", "r²SCAN": 0.055, "PBEsol": 0.293, "LAK": 0.023, "HSE06": 0.204, "r²SCAN with spin–orbit coupling": 0.056}, {"member": "Al2Y (Fd-3m)", "note": "In HSE06 the program warned of a possible lower state, with a gap or unpaired spins, though true metals can get that warning too. None was searched for.", "r²SCAN": 2.22, "PBEsol": 2.16, "LAK": 3.03, "HSE06": 2.53, "r²SCAN with spin–orbit coupling": 2.22}, {"member": "YAl (Cmcm)"}, {"member": "YAl (Pm-3m)", "r²SCAN": -4.34, "PBEsol": -4.64, "LAK": -2.89, "HSE06": -4.35, "r²SCAN with spin–orbit coupling": -4.34}, {"member": "Y2Al (Pnma)", "note": "In HSE06 the program warned of a possible lower state, with a gap or unpaired spins, though true metals can get that warning too. None was searched for. In r²SCAN its bands' parts of the mean Hall coefficient for equal paths nearly cancel, so unequal scattering could change even its sign.", "r²SCAN": -1.94, "PBEsol": -2.04, "LAK": -1.62, "HSE06": -1.18, "r²SCAN with spin–orbit coupling": -1.84}]}, {"quantity": "the mean weak-field Hall coefficient at 295 K, for equal relaxation times, in 1e-10 m³/C", "methods_and_checks": ["Plane-wave PAW DFT, on perfect crystals at zero pressure, some of which may really be disordered, or stable only at another pressure or temperature. The main method is r²SCAN. Every method takes the main one's 0 K lattice. The transport is semiclassical, and the scattering isn't calculated: all states are assumed to have equal times. The mean is a third of the Hall tensor's trace, and is negative for electrons. Our Hall coefficients missed their lab check, which was fixed beforehand for equal paths. In 15 nonmagnetic compounds at room temperature, two of them silicides and none an aluminide, the main method's differed from the measured ones by a median 59%, with one sign wrong, and 5 of 14 elements' signs were wrong too. For equal times the compounds' differed by 57%, with no sign wrong. With the phonons' own scattering they differed by 39%, with no sign wrong, in the 14 that gave a value. Most of the measurements are of films or were read off figures, and three doubtful ones were left out. Other studies of three of our worst misses, which we looked for only afterwards, differ from those used by up to tenfold and lie nearer to ours, so these figures may overstate our errors up to twofold."], "members": [{"member": "Al3Y (P6_3/mmc)", "note": "In r²SCAN its ρλ differs 2.4-fold between directions, so a polycrystal's Hall coefficient can lie far from this mean.", "r²SCAN": 3.53, "PBEsol": 3.31, "LAK": 3.65, "HSE06": 3.47, "r²SCAN with spin–orbit coupling": 3.51}, {"member": "YAl3 (R-3m)", "note": "In HSE06 the program warned of a possible lower state, with a gap or unpaired spins, though true metals can get that warning too. None was searched for. The mean Hall coefficient's sign depends on the scattering: r²SCAN's for equal paths is the opposite of that for equal times, and so may be wrong. In r²SCAN its bands' parts of the mean Hall coefficient for equal paths nearly cancel, so unequal scattering could change even its sign.", "r²SCAN": -3.05, "PBEsol": -2.94, "LAK": -3.1, "HSE06": -3.42, "r²SCAN with spin–orbit coupling": -3.04}, {"member": "Al2Y (Fd-3m)", "note": "In HSE06 the program warned of a possible lower state, with a gap or unpaired spins, though true metals can get that warning too. None was searched for.", "r²SCAN": 2.84, "PBEsol": 3.3, "LAK": 2.68, "HSE06": 3.22, "r²SCAN with spin–orbit coupling": 2.88}, {"member": "YAl (Cmcm)"}, {"member": "YAl (Pm-3m)", "r²SCAN": -7.17, "PBEsol": -8.46, "LAK": -6.11, "HSE06": -5.79, "r²SCAN with spin–orbit coupling": -7.17}, {"member": "Y2Al (Pnma)", "note": "In HSE06 the program warned of a possible lower state, with a gap or unpaired spins, though true metals can get that warning too. None was searched for. In r²SCAN its bands' parts of the mean Hall coefficient for equal paths nearly cancel, so unequal scattering could change even its sign.", "r²SCAN": -2.49, "PBEsol": -2.69, "LAK": -1.5, "HSE06": -1.38, "r²SCAN with spin–orbit coupling": -2.47}]}, {"quantity": "the transverse magnetoresistance at 295 K, in 10 T and for a path of 10 nm, in %", "methods_and_checks": ["Plane-wave PAW DFT, on perfect crystals at zero pressure, some of which may really be disordered, or stable only at another pressure or temperature. The main method is r²SCAN. Every method takes the main one's 0 K lattice. The transport is semiclassical, and the scattering isn't calculated: all states are assumed to have equal paths. It's a mean over three axes at right angles, and has no lab check."], "members": [{"member": "Al3Y (P6_3/mmc)", "r²SCAN": 2.5, "PBEsol": 2.6, "LAK": 2.6, "HSE06": 2.6, "r²SCAN with spin–orbit coupling": 2.5}, {"member": "YAl3 (R-3m)", "note": "In HSE06 the program warned of a possible lower state, with a gap or unpaired spins, though true metals can get that warning too. None was searched for.", "r²SCAN": 2.7, "PBEsol": 2.7, "LAK": 2.8, "HSE06": 2.7, "r²SCAN with spin–orbit coupling": 2.7}, {"member": "Al2Y (Fd-3m)", "note": "In HSE06 the program warned of a possible lower state, with a gap or unpaired spins, though true metals can get that warning too. None was searched for.", "r²SCAN": 2.0, "PBEsol": 1.8, "LAK": 2.2, "HSE06": 2.0, "r²SCAN with spin–orbit coupling": 2.0}, {"member": "YAl (Cmcm)"}, {"member": "YAl (Pm-3m)", "r²SCAN": 0.66, "PBEsol": 0.66, "LAK": 0.54, "HSE06": 0.66, "r²SCAN with spin–orbit coupling": 0.66}, {"member": "Y2Al (Pnma)", "note": "In HSE06 the program warned of a possible lower state, with a gap or unpaired spins, though true metals can get that warning too. None was searched for.", "r²SCAN": 1.7, "PBEsol": 2.0, "LAK": 1.6, "HSE06": 1.5, "r²SCAN with spin–orbit coupling": 2.0}]}, {"quantity": "the mean weak-field Hall coefficient at 295 K, for the phonons' own scattering, in 1e-10 m³/C", "methods_and_checks": ["Plane-wave PAW DFT, on perfect crystals at zero pressure, some of which may really be disordered, or stable only at another pressure or temperature. The main method is r²SCAN. The linearised Boltzmann equation was solved at 295 K, at each functional's own 0 K lattice and without spin–orbit coupling, with harmonic phonons and their couplings from density-functional perturbation theory. It leaves out thermal expansion, anharmonicity, defects and all other scattering. The mean is a third of the Hall tensor's trace, and is negative for electrons. Our Hall coefficients missed their lab check, which was fixed beforehand for equal paths. In 15 nonmagnetic compounds at room temperature, two of them silicides and none an aluminide, the main method's differed from the measured ones by a median 59%, with one sign wrong, and 5 of 14 elements' signs were wrong too. For equal times the compounds' differed by 57%, with no sign wrong. With the phonons' own scattering they differed by 39%, with no sign wrong, in the 14 that gave a value. Most of the measurements are of films or were read off figures, and three doubtful ones were left out. Other studies of three of our worst misses, which we looked for only afterwards, differ from those used by up to tenfold and lie nearer to ours, so these figures may overstate our errors up to twofold."], "members": [{"member": "YAl (Cmcm)"}, {"member": "YAl (Pm-3m)", "note": "In r²SCAN, PBEsol and RPBE the program warned that its phonons hadn't converged with their meshes.", "r²SCAN": -3.72, "PBEsol": -4.47, "RPBE": -4.86}]}]}